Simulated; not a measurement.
{"formula": "ZnGa2Te4", "space_group": "I-4", "property": "point defect", "of": {"defect": "F on Te's site"}, "method": {"name": "r²SCAN+rVV10 supercell at one k-point, searched from several starting structures in PBEsol, corrected for its size, and set against HSE06's band edges", "program": "VASP 6.6.1, with our DFT code for the band edges and the permittivity, and pydefect 0.10.1 for the correction"}, "notes": ["Charges from +1 to −3 were calculated, in a supercell of 56 atoms whose images lie 11.9 Å apart. There, at one mean-value k-point, away from Γ, VASP relaxed 17 defect structures with PBEsol, and then, with r²SCAN+rVV10, the best at each charge that the defect held. A relaxation stops, often at its first step in the second functional, once it is predicted to gain under 4 meV more in the first or 8 meV in the second, and that gain is counted. One that runs out of steps may have up to 50 meV left. The size correction (after Kumagai and Oba) uses a static permittivity of 11.4 to 11.9 by axis.", "F₂ is taken as no richer than at 1000 K and 1 bar, and all else is at 0 K.", "Only the nearest neighbours are listed, so longer bonds may be left out.", "The remaining notes are on the crystal's structure and ground state.", "The gap in r²SCAN+rVV10 is typically 20 to 30% too narrow, by our tests.", "With spin–orbit coupling a gap in r²SCAN+rVV10 is usually too narrow, so it needn't be nearer the real one than the gap without."], "caution": "Some of these results are doubtful; see the notes after them.", "values": {"host_band_gap_eV": 1.8, "stable_charges": [1, -1], "further_charges_may_be_stable": true, "transition_levels": [{"charges": "+1/-1", "above_valence_band_eV": 0.9, "below_conduction_band_eV": 0.9}], "formation_energy_with_fermi_level_at_valence_band_top_eV": {"+1": 0.95, "-1": 2.75}, "formation_energy_with_fermi_level_in_mid_gap_eV": 1.85, "growth_for_these_energies": {"favours_the_defect": "most", "chemical_potentials_from_elements_at_0_K_eV": {"F": -3.78, "Te": -0.4}, "in_equilibrium_with": ["solid ZnTe from the Materials Project", "solid GaF₃ from the Materials Project", "solid GaTe from the Materials Project"]}}, "structure": {"cell": {"a": 5.971, "c": 11.811}, "sites": [["Zn", "2a", 0, 0, 0], ["Ga", "2b", 0, 0, 0.5], ["Ga", "2c", 0, 0.5, 0.25], ["Te", "8g", 0.2327, 0.2645, 0.6335]], "relaxed_in": "r²SCAN+rVV10", "starting_structure": "a calculated one from the Materials Project"}, "ground_state": {"method": "r²SCAN+rVV10", "program": "our DFT code", "energy_above_hull_meV_per_atom": 0, "magnetic_order": "none"}, "notes_on_the_results": {"notes": ["Aligned by the mean electrostatic potential, HSE06's valence-band top lies 0.21 eV below r²SCAN+rVV10's, and its conduction-band bottom 0.22 eV above r²SCAN+rVV10's, whose gap is 1.37 eV with the supercell's settings. These values leave out spin–orbit coupling, which narrows the ground state's gap by 0.27 eV. Unless it is said below, a deep level stays put while those edges move, so its depth changes by that edge's shift.", "The level (+1/−1) takes more than one electron at once (negative U), and there the charge 0 lies 0.22 eV higher with its hole self-trapped (and its self-interaction taken out).", "At a charge of +1, it has 2 Ga at 2.02 Å, where Te had 2 Ga at 2.63 Å and 1 Zn at 2.65 Å (of which 1 Zn is now 3.91 Å away), and lies 1.2 Å off the site. At a charge of −1, it has 1 Zn at 1.99 Å and 1 Ga at 2.00 Å, where Te had 2 Ga at 2.63 Å and 1 Zn at 2.65 Å (of which 1 Ga is now 3.01 Å away), and lies 1.2 Å off the site, and 2 Ga atoms have moved 0.7 to 0.9 Å towards the defect's site. At a charge of −2, with one unpaired electron and 44% of the atoms' spin on two Ga, it has 1 Zn at 1.95 Å and 1 Ga at 2.06 Å, where Te had 2 Ga at 2.63 Å and 1 Zn at 2.65 Å (of which 1 Ga is now 3.09 Å away), and lies 1.1 Å off the site, and one Ga atom has moved 1.1 Å towards the defect's site.", "The following capture's numbers are only for information, and aren't settled, since one of its two states is never stable. At a charge of 0 the defect can capture an electron from the conduction-band bottom, which frees 1.12 eV. The atoms then move, by 10.8 amu^½ Å in mass-weighted distance, and give 0.44 eV to phonons, so the emission peaks at 0.68 eV. Of that relaxation, 0.05 eV is the correction for the cell's size, mostly for the ions' polarisation beyond it. The motion and its forces are only those within the cell. By the forces that set off that motion, the phonons' mean energy is 13 meV, and so the Huang–Rhys factor is 33. That makes the band 0.18 eV wide at half its height in the cold, and 0.36 eV at 300 K. The two states' parabolas cross 0.26 eV up, which is the classical barrier to capture without light. Any error in HSE06's gap passes into these energies. This capture is at the level (0/−1), 0.68 eV above the valence-band top and 1.12 eV below the conduction-band bottom. That isn't among the levels above, since the state at a charge of 0 misses being stable by 0.22 eV where it comes nearest. In that state the hole traps itself. It is shared by two Te, which close from 4.24 to 3.70 Å and hold 46% and 29% of its orbital.", "At a charge of −2 the last electron lies on the host, is repelled by the defect, and is bound by less than the conduction-band bottom moves from r²SCAN to HSE06, so that charge isn't counted. Whether a charge more negative than −1 is stable isn't known, since that turns on an energy that this method can't give.", "These numbers aren't settled, and are only for information. With the Fermi level at the valence-band top, the formation energy came out at 4.52 eV at a charge of −2 and 6.44 eV at −3. Counted from the valence-band top, the runs put the level (−1/−2) at 1.77 eV.", "With the Fermi level at the valence-band top, the formation energy is 2.06 eV at a charge of 0. By these runs that charge is never stable."], "on_the_method": {"known_error": "Twenty donors' levels were 0.15 eV from measured ones on average, but the seven deeper than 0.1 eV were 0.4 off and the worst 1.4; formation energies were 0.5 eV off for Schottky and Frenkel pairs, nearly all in halides, and a like calculation of neutral oxygen vacancies was 0.8 eV off."}}, "run_times": {"this_property": ["Our DFT code, r²SCAN single point, 2 runs (7 atoms): 6 s (4×4×4 k-mesh) and 13 s (200 k-points) on 4 vCPUs.", "Our DFT code, r²SCAN single point with band energies, 2 runs (7 atoms, 4×4×4 k-mesh): 8 s (bands at 27 k-points) and 18 s (bands at 62 k-points) on 4 vCPUs.", "Our DFT code, HSE06 single point with band energies (7 atoms, 75 k-points, bands at 4 k-points): 1.8 min on 16 vCPUs (AMD EPYC).", "Our DFT code, r²SCAN single point with band energies (7 atoms, 5×5×5 k-mesh, bands at 4 k-points): 9 s on 4 vCPUs (AMD EPYC).", "Our DFT code, r²SCAN DFPT Γ-point phonons, permittivity and Born charges with their ground state (7 atoms, 75 k-points, 7×7×7 k-mesh for the density and further k-points of its own for the field's response): 65 s on 16 vCPUs (AMD EPYC).", "pydefect, finite-size charge corrections, 21 runs: 2 to 3 s each on 4 vCPUs, summing to 44 s.", "Its runs, timed or not, include those on the perfect crystal, and any on an element, but not those behind its hull of competing phases."]}}